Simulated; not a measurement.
{"formula": "Na2Sc2PaSe6", "space_group": "C2/m", "property": "magnetic ground state among collinear orders", "method": {"name": "r²SCAN+rVV10", "program": "dft", "known_error": "On compounds of Ce, Yb and the actinides in our tests, it told rightly whether a magnet has a net moment or is an antiferromagnet in 29 of 41, and gave moments to 30 of 43 that have no magnetic order. Its competing phases and elements may have used any of our builds. Put on one zero, their energies agreed within 0.13 meV per atom in nine of ten, but about one magnetic run in fifty ended in another state."}, "notes": ["The moments are spins alone, and a site's is that within a sphere whose radius is about 0.4 of its atom's shortest bond.", "The values with spin–orbit coupling rest on a further run, with no atom moved and the spins started along c. All the others leave it out.", "Few compounds of Pa have been made, so a missing competing phase is likelier than usual.", "A partly filled 5f shell has several states in r²SCAN, and a calculation can end in one that is up to 0.1 eV per atom above the lowest, with another gap and another ranking of the magnetic orders.", "The moments on protactinium are the spins alone, without the orbital moment, which opposes the spin and is usually as large or larger. The real moments on protactinium, and their order, may be quite different, or they may vanish.", "r²SCAN puts the filled 5f levels of protactinium too high and the empty ones too low, so the real gap may be much wider than r²SCAN's.", "The ground state's two gaps alone don't show whether spin–orbit coupling has inverted the bands.", "With spin–orbit coupling a gap in r²SCAN+rVV10 is usually too narrow, unless the bands are inverted, so it needn't be nearer the real one than the gap without."], "caution": "Some of these results are doubtful; see the notes after them.", "structure": {"cell": {"a": 6.873, "b": 11.987, "c": 7.243, "beta": 108.29}, "sites": [["Na", "4g", 0, 0.1639, 0], ["Sc", "4h", 0, 0.3332, 0.5], ["Pa", "2c", 0, 0, 0.5], ["Se", "4i", 0.2734, 0, 0.2752], ["Se", "8j", 0.2457, 0.1733, 0.724]], "relaxed_in": "r²SCAN+rVV10", "starting_structure": "a calculated one from the Alexandria database"}, "values": {"magnetic_order": "ferromagnetic", "kind_of_order_is_decided_in_this_method": false, "net_moment_μB_per_formula_unit": 1.0, "magnetisation_T": 0.041, "site_moments_μB": {"Pa": 0.94}, "with_spin_orbit": {"sizes_of_spin_moments_μB": {"Pa": 0.85}, "net_spin_moment_μB_per_formula_unit": 0.93}, "without_it_on_the_same_k_points": {"sizes_of_spin_moments_μB": {"Pa": 0.94}, "net_spin_moment_μB_per_formula_unit": 1.0}, "list_of_orders": [{"order": "parallel spins", "energy_meV_per_magnetic_atom": 0}, {"order": "spins opposed in none of the Pa–Pa pairs at 6.87 Å, none at 6.91 Å and all at 7.24 Å", "energy_meV_per_magnetic_atom": 0.1}, {"order": "spins opposed in all of the Pa–Pa pairs at 6.87 Å, half at 6.91 Å and none at 7.24 Å", "energy_meV_per_magnetic_atom": 3.4}, {"order": "spins opposed in all of the Pa–Pa pairs at 6.87 Å, half at 6.91 Å and half at 7.24 Å", "energy_meV_per_magnetic_atom": 3.4}]}, "ground_state": {"method": "r²SCAN+rVV10", "program": "dft", "energy_above_hull_meV_per_atom": 30}, "notes_on_the_results": {"notes": ["By their coarse meshes of k-points, the list's energies can be several meV off.", "The magnetic order is undecided, since the lowest states are too close to rank with confidence. One of them has opposed spins and no net moment, and the values are for another.", "This is the lowest state found from eight collinear starts. The list's distances and energies, per Pa, are from rougher runs with fewer k-points, on the structure relaxed from parallel spins. With the full k-points, and relaxed only where that promised a gain, the best other state lies 0.1 meV per Pa higher. In the rougher runs, an opposed order at +3.4 meV per Pa has a gap in r²SCAN+rVV10 that is 0.06 eV wider than parallel spins'. The list leaves out further states, from +3.4 up."]}}